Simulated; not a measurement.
{"formula": "Y5Al2Te", "space_group": "I4/mcm", "property": "magnetic ground state among collinear orders", "method": {"name": "r²SCAN", "program": "dft", "known_error": "On metals with no moment on V to Ni or in an f shell in our tests, it told rightly whether a magnet has a net moment or is an antiferromagnet in 4 of 7, gave moments to 7 of 18 that have no magnetic order, and made weak magnets' moments several times too large. Its competing phases and elements may have used any of our builds. Put on one zero, their energies agreed within 0.13 meV per atom in nine of ten, but about one magnetic run in fifty ended in another state."}, "notes": ["The moments are spins alone, and a site's is that within a sphere whose radius is about 0.4 of its atom's shortest bond.", "A label such as Y1 counts that element's sites, in the structure's order.", "The values with spin–orbit coupling rest on a further run, with no atom moved and the spins started along c. All the others leave it out.", "The polarisation is averaged over about 0.1 eV.", "r²SCAN can give a metal moments that are too large, or that the real one lacks, and can choose the wrong order."], "caution": "Some of these results are doubtful; see the notes after them.", "structure": {"cell": {"a": 7.925, "c": 13.891}, "sites": [["Y", "4c", 0, 0, 0], ["Y", "16l", 0.1628, 0.6628, 0.1459], ["Al", "8h", 0.3734, 0.8734, 0], ["Te", "4a", 0, 0, 0.25]], "relaxed_in": "r²SCAN", "starting_structure": "a calculated one from the Alexandria database"}, "values": {"magnetic_order": "ferromagnetic", "kind_of_order_is_decided_in_this_method": true, "net_moment_μB_per_formula_unit": 2.96, "magnetisation_T": 0.16, "site_moments_μB": {"Y1": 0.38, "Y2": 0.24}, "spin_polarisation_at_fermi_level_percent": 61, "with_spin_orbit": {"sizes_of_spin_moments_μB": {"Y": {"from": 0.24, "to": 0.38}}, "net_spin_moment_μB_per_formula_unit": 3.04}, "without_it_on_the_same_k_points": {"sizes_of_spin_moments_μB": {"Y": {"from": 0.24, "to": 0.38}}, "net_spin_moment_μB_per_formula_unit": 3.04}, "list_of_orders": [{"order": "parallel spins", "energy_meV_per_magnetic_atom": 0}, {"order": "spins opposed in none of the Y1–Y2 pairs at 3.59 Å, none of the Y2–Y2 pairs at 3.65 Å, none at 6.08 Å, none of the bridged Y2–Y2 pairs at 6.31 Å and half of the Y1–Y1 pairs at 6.95 Å (0.3 μB on only 3/5 of the Y)", "energy_meV_per_magnetic_atom": 11.3}, {"order": "spins opposed in none of the Y2–Y2 pairs at 3.65 Å, all at 4.05 Å, none at 6.08 Å and none of the bridged Y2–Y2 pairs at 6.31 Å (0.2 μB on only 4/5 of the Y)", "energy_meV_per_magnetic_atom": 14.9}]}, "ground_state": {"method": "r²SCAN", "program": "dft", "energy_above_hull_meV_per_atom": 44}, "notes_on_the_results": {"notes": ["By their coarse meshes of k-points, the list's energies can be several meV off.", "The pairs that Te bridges at over 140° are Y–Te–Y at 6.31 Å (146°) and 6.95 Å (180°).", "This is the lowest state found from 18 collinear starts. The list's distances and energies, per Y, are from rougher runs with fewer k-points, on the structure relaxed from parallel spins. With the two compared states relaxed and with the full k-points, the best other state lies 9.7 meV per Y higher. The list leaves out further states, from +17.8 up."]}}